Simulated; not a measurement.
{"property": "capture of carriers at a defect's level", "host": "monoclinic ZrO₂", "formula": "ZrO2", "space_group": "P2_1/c", "defect": "Cu on a site of Zr", "symbol": "Cu_Zr", "level": "(+2/+1)", "series": ["Capture at the levels of Cu_Zr in monoclinic ZrO₂", "Capture at the (+2/+1) level of Cu_Zr in monoclinic ZrO₂, alone and with a neighbouring defect", "Capture at the (+2/+1) level of defects on a site of Zr in monoclinic ZrO₂", "Capture at the (+2/+1) level of Cu on a cation's site, in several hosts"], "method": "Every value is calculated by DFT, and not measured, in our plane-wave PAW DFT code. Each is under its method's name: the screened hybrid HSE06; DD-r²SCAN, which is r²SCAN with a share of 1/ε∞ = 0.206 of unscreened exact exchange; the middle-range hybrid HISS; or plain r²SCAN, whose gap is too narrow. The cell has 144 sites, on r²SCAN's lattice, with one mean-value k-point and smooth cutoffs centred on 510 eV (HSE06 and HISS) and 540 eV (DD-r²SCAN and r²SCAN). Each charge's start came from a search of many sites, shapes and spins in r²SCAN and HSE06. HSE06 relaxed those starts. To find two states that a downhill path joins, one charge's structure is then given the other charge and relaxed. Each method relaxed both states at those spins, and followed each along the line through the minima, with closed shells kept unpolarised. Lower electronic states were searched for at both minima's structures, and not at the other points. The points take a looser SCF tolerance than the default, which moved a test's energy by under 0.2 meV. Where the carrier leaves its orbital on the defect, the difference of the two curves is extended as a straight line. Levels have Kumagai and Oba's correction (Phys. Rev. B 89, 195205), and count from that method's own band edges. The ions beyond the cell are added, as a second vibration that a point charge displaces, to the relaxation energies, Huang–Rhys factors, light, barriers and cross-sections. Cross-sections follow Alkauskas, Yan and Van de Walle (Phys. Rev. B 90, 075202), on each method's anharmonic curves. All take HSE06's electron–phonon coupling with the bands within 26 meV of the edge, uncorrected for the cell's charge, and a point charge's Sommerfeld factor at HSE06's harmonic mean mass. That analysis is by our own code. There is no spin–orbit coupling, dispersion term, vibrational entropy or narrowing of the gap by vibrations.", "lab_check": {"result": "This kind missed most of the marks that were set before it was compared with measurements. Only its levels passed. The figures are HSE06's, mostly for Si, Ge and GaN, and no gate oxide or silicon nitride was checked.", "levels": "Passed in HSE06 and DD-r²SCAN, and missed in the other two. 55 of 57 were found, and missed by 0.13 eV on average (10% of the gap), and by up to 0.67. DD-r²SCAN's missed by 0.13, HISS's by 0.18 and r²SCAN's by 0.28. Differences within a host missed by 0.14 eV, which is 90% of their mean size, though those over 0.2 eV had the right sign in 93% of pairs. The only three in oxides (Ga₂O₃ and ZnO) were all about 0.4 eV too shallow (34 to 71% of their depth). HSE06's gaps of GaN and AlN are 8% too narrow, and the other hybrids' 5 to 16% too wide. Oxides' gaps may be further off.", "relaxation_energies": "Missed. 20 were too large by 0.17 eV on average (53% of the measured mean), as an offset and not a factor, and the other hybrids' were larger still. In GaN about 0.07 eV of that comes from how the measured ones are defined. Changes within a host were good to 28%, and those over 0.1 eV had the right sign in 96% of pairs. Ten phonon energies were 37% too low, largely as they leave out the ions beyond the cell.", "light": "Missed. All 16 energies were too low, by 0.45 eV on average (17%; DD-r²SCAN's missed by 12% and HISS's by 11%) and by up to 1.3 in ZnO, though changes over 0.2 eV within a host all had the right sign. Ten widths in GaN were within 11% on average, but their order was unreliable.", "cross_sections": "Missed badly. 30 of 44 got a value. The 16 that release under three times their relaxation energy were off by a median factor of 10, and by up to 10⁵. The other 14 were off by a median factor of about 6,000, and by up to 10¹⁰ or more, nearly all too low, as were all 7 at attractive centres.", "barriers": "Missed. The cross-sections' own had a value for only 11, which missed by 0.02 eV on average, or as much as their size. Of the 16 classical barriers on the curves, 8 were under 0.1 eV, and the rest were 0.12 to 2.3 eV. So a high barrier or a small cross-section here doesn't show that the real capture is slow."}, "known_error": "A random sample, of 69 levels of 25 defects, was repeated in HSE06 in a cell about twice as large, at one k-point. In gaps over 2 eV the levels moved by 0.3% of the gap on average, the relaxation energies by 1.5% of their mean and the barriers by 5% of theirs. In narrower gaps those were 1.3%, 7% and 27%, the last mostly in a few cases. Cross-sections typically moved under twofold, but at worst by over 10⁵ (in Ge). By the later, fuller set of those repeats, about one in nine distances between the minima, and one in seven Huang–Rhys factors, moved by 10% or more. Searching 26 crossings in all coordinates changed their barriers by about 20% of their mean, and lowered 5 by over 0.1 eV. In a small cell, VASP's HSE06 repeated 172 sums of the two relaxation energies to 0.3% of their mean in the wider gaps, and to 0.5% in the narrower. In one more it ended in another electronic state, and was 55% higher. A barrier that rests on an extended curve is rough. Searching 47 defects again, with three times the random moves, found a state that was over 0.1 eV lower at 5 of their 154 stable charges (3%), all in oxides.", "definitions": "Q is the mass-weighted distance along the straight line from the higher charge's minimum (x = 0) to the lower's (x = 1). A charge's relaxation energy is its energy at the other's structure above its own minimum. Its phonon energy is from the cell's curvature along Q about that minimum, and its Huang–Rhys factor counts the phonons in its relaxation. A barrier on the curves is the least classical energy at which the two states meet, with the carrier at its band's edge. Tunnelling or a crossing off the line can make a real activation energy far lower, and a repulsive centre's field adds to it. Marcus's is (released − λ)²/4λ, for the mean relaxation energy λ, where the two are within twofold. A capture is inverted if it releases more than the final charge's relaxation energy. Light's energies are vertical ones, between the level and that band's edge. They're given where they lie in the gap and both charges keep the carrier on the defect, and don't show that it glows. A width is at half height, for a Gaussian. It takes one vibration along the line for all those in the cell, and so is narrower than they would give wherever soft and stiff ones both take part. A cross-section is for direct capture by many phonons alone, into one final structure, and is the coefficient over √(3kT/m), with the density-of-states mass. It leaves out capture through excited or hydrogen-like states, other vibrations, Auger capture and light, so a real one can be far larger. The carrier is taken to be in its band, though many oxides trap holes by themselves. A host's atom between the sites, with an empty site beside it, has sometimes just swung aside by about 1 Å, with its bonds whole. A small v is a vacancy.", "notes_with_values_in_HSE06_unless_they_name_another_method": ["In this host HSE06 traps a hole with no defect, about 0.18 eV from its band's edge. So a defect binds one only by as much as its level is deeper than that.", "Some of these results are doubtful; see the notes after them."], "band_gap_eV": {"HSE06": 5.29, "DD-r²SCAN": 6.01, "HISS": 6.14, "r²SCAN": 4.15}, "level_above_valence_band_eV": {"HSE06": 0.3, "DD-r²SCAN": 0.7, "HISS": 0.8}, "distance_between_the_minima_u½Å": {"HSE06": 2.56, "DD-r²SCAN": 2.67, "HISS": 2.79}, "longest_move_of_an_atom_Å": {"HSE06": 0.15, "DD-r²SCAN": 0.16, "HISS": 0.16}, "part_of_each_relaxation_energy_from_ions_beyond_the_cell_eV": 0.27, "states": [{"charge": 2, "net_spin_μB": 3, "structure_in_HSE06": "One Cu lies 0.77 Å from a 7-fold site of Zr, with 4 O at 1.80 to 1.84 Å.", "relaxation_is_a_rough_one_from_an_extended_curve_in": "HSE06, DD-r²SCAN and HISS", "relaxation_energy_eV": {"HSE06": 1.01, "DD-r²SCAN": 1.18, "HISS": 1.33}, "phonon_energy_meV": {"HSE06": 32, "DD-r²SCAN": 33, "HISS": 34}, "Huang_Rhys_factor": {"HSE06": 26.0, "DD-r²SCAN": 31.0, "HISS": 34.0}}, {"charge": 1, "net_spin_μB": 2, "structure_in_HSE06": "One Cu lies 0.76 Å from a 7-fold site of Zr, with 4 O at 1.80 to 1.84 Å.", "relaxation_energy_eV": {"HSE06": 1.26, "DD-r²SCAN": 1.34, "HISS": 1.47}, "phonon_energy_meV": {"HSE06": 37, "DD-r²SCAN": 37, "HISS": 38}, "Huang_Rhys_factor": {"HSE06": 30.0, "DD-r²SCAN": 32.0, "HISS": 35.0}}], "electron_capture": {"reaction": "Cu_Zr(+2) + e⁻ → Cu_Zr(+1)", "centre": "attractive", "energy_released_eV": {"HSE06": 4.99, "DD-r²SCAN": 5.31, "HISS": 5.34}, "barrier_rests_on_an_extended_curve_in": "HSE06, DD-r²SCAN and HISS", "barrier_on_the_curves_eV": {"HSE06": "over 2.5", "DD-r²SCAN": "over 2.5", "HISS": "over 2.5"}, "Marcus's_barrier_eV": {"HSE06": "over 2.5", "DD-r²SCAN": "over 2.5", "HISS": "over 2.5"}, "emitted_light_eV": {"HSE06": 3.73, "DD-r²SCAN": 3.97, "HISS": 3.88}, "its_width_at_0_K_eV": {"HSE06": 0.57, "DD-r²SCAN": 0.58, "HISS": 0.6}, "doubts_on_the_cross_section": "In HSE06 the capture releases over three times its relaxation energy, where one vibration gives far too little, and other routes usually take over. An attractive centre often captures much faster through its hydrogen-like states.", "direct_multiphonon_cross_section_at_300_K_cm²": {"HSE06": "under 1e-24", "DD-r²SCAN": "under 1e-24", "HISS": "under 1e-24"}, "in_HSE06": {"coupling_eV_per_u½Å": 0.0064, "coupling_taken_at": "Cu_Zr(+2)", "Sommerfeld_factor_at_300_K": 19.0}}, "hole_capture": {"reaction": "Cu_Zr(+1) + h⁺ → Cu_Zr(+2)", "centre": "repulsive", "energy_released_eV": {"HSE06": 0.3, "DD-r²SCAN": 0.7, "HISS": 0.8}, "barrier_rests_on_an_extended_curve_in": "HSE06, DD-r²SCAN and HISS", "barrier_on_the_curves_eV": {"DD-r²SCAN": 0.05, "HISS": 0.06}, "Marcus's_barrier_eV": {"HSE06": 0.15, "DD-r²SCAN": 0.06, "HISS": 0.07}, "absorbed_light_that_frees_the_carrier_eV": {"HSE06": 1.56, "DD-r²SCAN": 2.04, "HISS": 2.26}, "direct_multiphonon_cross_section_at_300_K_cm²": {"HSE06": 3.6e-18, "DD-r²SCAN": 9.8e-17, "HISS": 7.3e-17}, "its_range_among_the_hybrids_in_decades": 1.4, "in_HSE06": {"coupling_eV_per_u½Å": 0.086, "coupling_taken_at": "Cu_Zr(+2)", "Sommerfeld_factor_at_300_K": 0.0033, "coefficient_at_300_K_cm³_per_s": 2.3e-11, "cross_section_cm²": {"150 K": 8.7e-20, "450 K": 2.3e-17}, "its_activation_energy_near_300_K_eV": 0.13}}, "agreement_between_methods": {"the_level_lies": {"in the gap's lower half": "HSE06, DD-r²SCAN and HISS"}, "the_lower_barrier_on_the_curves_is": {"the hole's": "HSE06, DD-r²SCAN and HISS"}, "the_electron's_capture_is": {"inverted": "HSE06, DD-r²SCAN and HISS"}, "the_hole's_capture_is": {"not inverted": "HSE06, DD-r²SCAN and HISS"}, "range_of_λ_among_the_hybrids_as_percent_of_its_mean": 21}, "atoms_in_HSE06": {"orbital_that_takes_the_carrier": "By Löwdin's projections at x = 0.5 and one k-point, which can make like atoms differ, it has 56% on O8 (mostly p), 7% on O9 (mostly p) and 6% on O5 (mostly p), and 18% on the half of the atoms that is furthest from the defect.", "bonds_and_near_distances_that_change_most_Å_from_+2_to_+1": ["Zr3–O8 2.199 → 2.021", "O6–Zr3 2.148 → 2.301", "Zr2–O8 2.273 → 2.142", "Zr1–O7 2.203 → 2.281", "Zr1–O8 2.189 → 2.112", "O10–Zr2 2.107 → 2.168"], "columns": "atom | place at x = 0, in Å from the defect's middle | move to x = 1, in Å | moments at x = 0 and 1, in μB | Bader charges likewise", "nearest_atoms": ["Cu1 | 0.00 0.00 0.00 | 0.00 0.00 -0.01 | 0.03 0.03 | 1.40 1.40", "O1 | -0.94 -1.53 -0.08 | 0.00 0.00 0.00 | 0.04 0.04 | -1.17 -1.17", "O2 | 1.23 -0.99 0.91 | 0.00 0.00 0.00 | -0.01 -0.01 | -1.20 -1.20", "O3 | 0.87 1.47 0.67 | 0.00 0.00 -0.01 | 0.01 0.01 | -1.23 -1.23", "O4 | -1.28 0.88 -0.97 | -0.01 0.00 0.01 | 0.86 0.86 | -0.69 -0.69", "Zr1 | 2.67 0.46 -2.92 | 0.14 -0.06 0.01 | 0.00 0.00 | 2.74 2.75", "O5 | 4.15 -1.50 -0.09 | -0.02 -0.01 0.06 | 0.05 0.00 | -1.32 -1.34", "O6 | 6.88 -3.75 -4.59 | 0.00 -0.01 0.00 | 0.00 0.00 | -1.39 -1.39", "O7 | 1.70 1.50 -4.61 | 0.03 -0.02 -0.01 | 0.00 0.00 | -1.38 -1.38", "O8 | 4.49 -0.72 -2.67 | 0.10 0.04 0.01 | 0.76 0.00 | -0.85 -1.33", "Zr2 | 5.35 0.03 -0.70 | -0.01 -0.05 -0.06 | 0.00 0.00 | 2.73 2.73", "O9 | 4.08 1.82 -3.71 | -0.01 0.08 0.00 | 0.05 0.00 | -1.32 -1.34", "O10 | 6.03 1.49 0.67 | 0.00 -0.01 -0.01 | 0.00 0.00 | -1.38 -1.39", "Zr3 | 5.84 -2.29 -3.41 | -0.09 0.11 0.05 | 0.01 0.00 | 2.74 2.73", "O11 | 4.07 -3.27 -3.66 | -0.01 -0.03 -0.03 | 0.03 0.00 | -1.32 -1.34"]}, "curves_in_HSE06": {"columns": "x | Q in u½Å | the cell's energy in eV above its own minimum, of Cu_Zr(+2) | of Cu_Zr(+1). Brackets mark a point that the curve leaves out, as one charge's electrons are changing their state there or before it, and a dash one that wasn't obtained.", "points": ["-1.73 | -4.43 | 2.605 | –", "-1.28 | -3.27 | 1.404 | –", "-0.85 | -2.17 | 0.606 | –", "-0.43 | -1.10 | 0.155 | (1.010)", "0.00 | 0.00 | 0.000 | 0.985", "0.25 | 0.64 | 0.048 | 0.566", "0.50 | 1.28 | 0.178 | 0.257", "0.75 | 1.92 | (0.338) | 0.066", "1.00 | 2.56 | (0.416) | 0.000", "1.37 | 3.50 | (0.583) | 0.150", "1.73 | 4.43 | (1.031) | 0.614", "2.09 | 5.35 | (1.808) | 1.415", "2.45 | 6.28 | – | 2.618"]}, "host_crystal": {"primitive_cell_Å": ["5.1534 0.0000 -0.0098", "0.0000 5.2249 0.0000", "-0.8617 0.0000 5.2606"], "supercell_matrix": [[-1, -2, -1], [1, -2, 1], [-2, 1, 1]], "nearest_image_Å": 12.5, "means_over_directions_in_r²SCAN": {"optical_permittivity": 4.86, "static_permittivity": 20.1, "mean_longitudinal_optical_phonon_meV": 87}, "masses_of_one_band_and_valley_in_HSE06": {"electron": {"density_of_states": 3.1, "harmonic_mean": 1.4}, "hole": {"density_of_states": 3.3, "harmonic_mean": 2.6}}}, "notes_on_the_results": {"notes_with_values_in_HSE06_unless_they_name_another_method": ["The search for starts, in HSE06 or r²SCAN, met a state well under its own lowest Cu_Zr(+2), at this charge or another, in which the host had rearranged further or another defect had formed. That state wasn't taken as a start.", "In the search for starts Cu_Zr(+2) had another spin within 0.1 eV, so its spin is undecided.", "The search for starts, in HSE06 or r²SCAN, met a state well under its own lowest Cu_Zr(+1), at this charge or another, in which the host had rearranged further or another defect had formed. That state wasn't taken as a start.", "In r²SCAN a carrier spread over the cell on relaxing, so there are no values.", "With no defect, this host traps two holes in HSE06 as an O–O bond, and this level is little deeper than that, if at all. "]}, "run_times": ["HSE06 relaxation and search for lower electronic states in our DFT code, 3 runs (144 atoms): 30 to 40 s each on one H100.", "HSE06 in our DFT code: both charges' relaxations, the points of both curves, and the searches for lower electronic states (144 atoms): 260 s on one H100.", "HSE06 relaxation of the perfect supercell, and band edges in the primitive cell, in our DFT code (144 atoms): 16 s on one H200.", "HSE06 electron–phonon couplings with the band edges in our DFT code (144 atoms): 101 s on one H100.", "DD-r²SCAN in our DFT code: both charges' relaxations, the points of both curves, and the searches for lower electronic states (144 atoms): 396 s on one H100.", "DD-r²SCAN relaxation of the perfect supercell, and band edges in the primitive cell, in our DFT code (144 atoms): 24 s on one H200.", "HISS in our DFT code: both charges' relaxations, the points of both curves, and the searches for lower electronic states (144 atoms): 400 s on one H100.", "HISS relaxation of the perfect supercell, and band edges in the primitive cell, in our DFT code (144 atoms): 33 s on one H200.", "r²SCAN in our DFT code: both charges' relaxations, the points of both curves, and the searches for lower electronic states (144 atoms): 1,259 s on 32 vCPUs (AMD EPYC 9755).", "r²SCAN relaxation of the perfect supercell, and band edges in the primitive cell, in our DFT code (144 atoms): 12 s on 32 vCPUs (AMD EPYC)."]}